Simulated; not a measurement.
{"step": "CH3I* → CH3* + I*", "face": "η₂-CuAl(001)", "about": "Part of a network of reactions for the thermal atomic layer deposition of CuAl on itself. The slab was cut from the crystal at rev-vdW-DF2's lattice (a = 12.064, b = 4.085, c = 6.914 Å), and is 11.3 Å thick, with its lowest 70% of atoms held and Al and Cu outermost. That cell is monoclinic, with β = 124.9°. In rev-vdW-DF2 it had the lowest surface energy of 43 endings of 6 low-index faces that aren't polar, each in its smallest cell, at chemical potentials midway between those of the film's equilibria with its two neighbouring solids. In rev-vdW-DF2's tests of this slab with Cl, CO and an adatom, a finer k-mesh than the energies' moved an energy of adsorption by up to 0.02 eV (1.6%), a wider cell (where the site was the same) by 0.01 eV (1.1%), and more held layers by 0.05 eV (3.6%), where the percentages are of those energies' mean size. The film is taken to be this form of the crystal, though it may grow in another, or be amorphous.", "method": "Plane-wave PAW DFT in our DFT code. rev-vdW-DF2 made the structures and vibrations, from starts that learned potentials proposed, and r²SCAN+rVV10, optB88-vdW and RPBE are single points on those structures. optB88-vdW is close kin to rev-vdW-DF2, so their agreement shows little, and RPBE has no dispersion, so it binds large fragments too weakly. A star marks what is adsorbed. Each fragment is alone in its cell on a clean face, where a film that grows is crowded and rough. Energies are electronic, with no zero-point energy unless they say so. The slab is Al60Cu55, with its lowest 80 atoms held, in a cell of 1.23 nm² by 30 Å, with a dipole correction. Its k-mesh is 2×2 shifted for structures and 3×3 shifted for energies, which are extrapolated from a Gaussian smearing of 0.2 eV. Each energy had a search for lower electronic states. rev-vdW-DF2's also tested for a magnet, and the other methods have spin only where it found one. Wavenumbers are with the slab held still, so by the reduced mass the stretch of a bond to one of its atoms is too low, by up to about half where that atom is much the lighter. Reactants and products are each at their lowest found, and apart, from runs that aren't among those timed here. Free molecules and solids were relaxed in rev-vdW-DF2 too, in cells and meshes of their own, and each method has one cutoff for them and the slab. Atoms count as bonded within 1.22 times the sum of their covalent radii plus 0.1 Å, and hollows of different stacking aren't told apart.", "search": "The learned potential PET-MAD began 18 scans and 40 guesses with the bonds half made, and refined the lowest, which it also tried at 24 other places. Another learned potential climbed from 32 copies of the lowest tops. DFT tried 3 of the lowest paths, and a lower one may exist. Moves between sites and conformers are taken to be faster than the step. One calculator jumped between all these structures, which is the likely cause of any warning on its trajectory's energy.", "known_errors": ["Against 15 barriers of small molecules on Ru, Rh, Ir and NiAl, derived from measurements (three are those of functionals that match molecular beams, one of them RPBE), the mean absolute error was 0.41 eV (46% of the mean size) in rev-vdW-DF2, 0.50 (55%) in r²SCAN+rVV10, 0.35 (39%) in optB88-vdW and 0.16 (18%) in RPBE. On average rev-vdW-DF2 put the 7 from the gas 0.56 eV (77%) too low, the 5 splittings on the surface 0.29 eV (31%) too low and the 3 recombinations 0.28 eV (22%) too high. In rev-vdW-DF2, 29 differences between them of over 0.2 eV (0.87 on average) were 58% off, and 86% had the right sign. So rev-vdW-DF2 missed our pass mark (0.2 eV and 25%, with differences under 50% off and 85% right in sign). RPBE met it. Trends between faces are barely tested. No measured case had a halogen, a precursor or a large ligand, or was on Mo or a silicide.", "A random 162 steps were searched again on PET-MAD alone, about three times as hard and from another seed. In rev-vdW-DF2 its top was over 0.1 eV lower (about 14% of a typical barrier) in 24, and that much higher in 11. Only 10 of the lower ones were converged saddles that lead to the products, and those were at most 0.5 eV lower.", "As a test of the program alone, VASP made r²SCAN+rVV10 single points on the same structures for 1099 steps of smaller fragments without spin. Its barriers differed from our DFT code's by a mean 0.004 eV (0.6% of their mean size), and by at most 0.03."], "outcome": "The top is a saddle that was converged on DFT's forces, with a negative curvature along its mode. DFT relaxations from its two sides gave the structures before and after it. Those could stop at 0.05 eV/Å, so either may be a shelf and no true minimum.", "top_above_the_reactants_eV": {"rev-vdW-DF2": 0.45, "r²SCAN+rVV10": 0.51, "optB88-vdW": 0.42, "RPBE": 0.58, "range": "0.16 eV, 33% of their mean size (0.09 eV without RPBE)"}, "top_above_the_free_molecule_eV": {"rev-vdW-DF2": -0.15, "r²SCAN+rVV10": -0.11, "optB88-vdW": -0.23, "RPBE": 0.49, "range": "0.72 eV, 294% of their mean size (0.12 eV without RPBE)", "signs": "differ, but only by RPBE's"}, "reaction_energy_eV": {"rev-vdW-DF2": -1.97, "r²SCAN+rVV10": -2.04, "optB88-vdW": -2.07, "RPBE": -1.91, "range": "0.16 eV, 8% of their mean size (0.10 eV without RPBE)", "signs": "agree"}, "rates": {"about": "By transition-state theory, at kT/h over the highest in free energy of the top and the two sides, with no tunnelling, diffusion or count of equivalent paths. Where two fragments meet, a constant is per site, and is to be multiplied by both coverages. The adsorbate's atoms vibrate harmonically on a rigid slab, with imaginary modes and those under 50 cm⁻¹ raised to that, which understates the entropy of what is loosely bound.", "°C": [200, 300, 400], "forward": {"rev-vdW-DF2_zero_point_change_to_the_top_eV": -0.05, "rev-vdW-DF2_prefactor_over_the_top_at_300_°C_per_s": "9.8e+11", "log10_rate_constant_per_s": {"rev-vdW-DF2": [7.7, 8.5, 9.0], "r²SCAN+rVV10": [7.1, 8.0, 8.6], "optB88-vdW": [8.0, 8.7, 9.2], "RPBE": [6.3, 7.3, 8.0], "range": [1.7, 1.4, 1.2], "range_without_RPBE": [0.9, 0.7, 0.6]}}, "backward": {"rev-vdW-DF2_zero_point_change_to_the_top_eV": -0.01, "rev-vdW-DF2_prefactor_over_the_top_at_300_°C_per_s": "2.9e+12", "log10_rate_constant_per_s": {"rev-vdW-DF2": [-13.2, -8.7, -5.5], "r²SCAN+rVV10": [-14.5, -9.8, -6.5], "optB88-vdW": [-14.0, -9.3, -6.1], "RPBE": [-14.0, -9.3, -6.1], "range": [1.3, 1.1, 1.0], "range_without_RPBE": [1.3, 1.1, 1.0]}}, "from_the_gas": {"about": "Of an ideal gas that is trapped at every collision, and then either leaves or takes this step, on 15 sites a nm².", "collisions_per_site_and_s_at_10_Pa": [6800.0, 6200.0, 5700.0], "log10_chance_per_collision": {"rev-vdW-DF2": [-1.3, -1.4, -1.5], "r²SCAN+rVV10": [-1.7, -1.8, -1.8], "optB88-vdW": [-0.6, -0.8, -1.0], "RPBE": [-8.1, -7.1, -6.3], "range": [7.5, 6.3, 5.3], "range_without_RPBE": [1.1, 1.0, 0.8]}}}, "in_rev-vdW-DF2": {"apart": {"CH3I*": "I to 1 Al", "CH3*": "C to 1 Al", "I*": "I to 2 Al"}, "along_the_path": {"before": {"eV_against_the_top_on_the_structures_mesh": -0.38, "parting_C1–I5_Å": 2.18, "bonded": "I to 1 Al"}, "top": {"eV_against_the_top_on_the_structures_mesh": 0.0, "parting_C1–I5_Å": 2.52, "bonded": "I to 1 Al"}, "after": {"eV_against_the_top_on_the_structures_mesh": -2.29, "parting_C1–I5_Å": 3.73, "bonded": "C to 1 Al; I to 2 Al"}}, "at_the_top": {"bonds_to_the_slab_Å": {"I5–Al(s)": [2.74]}, "own_bonds_Å": {"C1–H2": 1.09, "C1–H3": 1.09, "C1–H4": 1.09, "C1–I5": 2.52}, "bader_charge_e": -0.47, "bader_charges_e": {"C1": -0.25, "H2": 0.04, "H3": 0.03, "H4": 0.06, "I5": -0.35}, "work_function_eV": {"clean": 4.09, "with_it": 4.04}, "largest_move_of_a_slab_atom_Å": 0.28, "wavenumbers_cm-1": "329i 24 42 80 106 170 202 660 782 803 1339 1368 2960 3124 3151", "structure_Å": "C1 0.00 0.00 2.50; H2 -0.99 -0.27 2.14; H3 0.78 0.32 1.81; H4 0.34 -0.50 3.42; I5 -0.74 2.40 2.75; Al(s) -0.28 2.71 0.07"}}, "notes": ["No barrier was sought between the gas and its adsorbed state."], "run_times": ["a search for a fragment's poses with the learned potential PET-MAD (120 atoms): 367 s on 16 vCPUs (Intel Xeon).", "a search for a step's saddles with the learned potential PET-MAD (120 atoms): 953 s on 16 vCPUs (AMD EPYC).", "rev-vdW-DF2 search for a saddle and its ends in our DFT code, with the learned potential PET-MAD choosing the steps, 2 runs (120 atoms): 957 to 961 s each on 16 vCPUs (AMD EPYC).", "rev-vdW-DF2 relaxation of a slab in our DFT code (115 atoms): 109 s on 16 vCPUs (Intel Xeon).", "rev-vdW-DF2 single point on a slab in our DFT code, with a search for lower electronic states, 3 runs (115 to 120 atoms): 36 to 530 s each on 16 vCPUs (AMD EPYC, Intel Xeon).", "r²SCAN+rVV10 single point on a slab in our DFT code, with a search for lower electronic states, 2 runs (115 to 120 atoms): 228 to 258 s each on 16 vCPUs (AMD EPYC).", "optB88-vdW single point on a slab in our DFT code, with a search for lower electronic states, 2 runs (115 to 120 atoms): 75 to 135 s each on 16 vCPUs (AMD EPYC, Intel Xeon).", "RPBE single point on a slab in our DFT code, with a search for lower electronic states, 2 runs (115 to 120 atoms): 85 to 86 s each on 16 vCPUs (AMD EPYC, Intel Xeon).", "searches for saddles and their ends with a learned potential, and not DFT (120 atoms): 36 s on one shared H100.", "rev-vdW-DF2 force constants of an adsorbate by finite differences in our DFT code (120 atoms): 2,719 s on 16 vCPUs (Intel Xeon)."]}